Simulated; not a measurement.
{"material": "amorphous Dy₀.₆Al₀.₄O₁.₅ on 4H-SiC", "family": "amorphous insulators on GaN and silicon carbide", "design": {"channel": "4H-SiC", "host": "Dy", "guest": "Al", "share": 0.4, "nitrogen": 0}, "what": "one cell of amorphous Dy₀.₆Al₀.₄O₁.₅", "formula": "Al17Dy25O63", "method": "Quenched from the melt with the learned potential PET-MAD, which also gave the vibrations, and relaxed with its cell in r²SCAN (our DFT code). The gap with vibrations is from one snapshot, so its difference from the gap at rest is noisy. A gap is at Γ. It passes over one filled level for every 20 anions, and up to as many empty ones that are spread over fewer than ten atoms. The optical permittivity is from r²SCAN in VASP.", "check_against_measurements": {"summary": "Barriers for holes were compared with 18 photoemission values from three groups, mostly of simple oxides on GaN. A change of insulator within one group's values was 0.63 eV off, against 1.03 eV for predicting no change, but among the metal oxides alone it was hardly better than predicting no change. Barriers for electrons failed the same check (1.6 eV off, no better than no change), and oxynitrides, the interface's own dipole and the other properties are unchecked.", "properties": {"barrier for holes": {"bar": "missed, with an error in a change of 0.63 eV, where 0.5 was allowed and predicting no change gives 1.03", "least_change_taken_as_resolved": "0.65 eV"}}, "failed": {"barrier for electrons": "an error in a change of 1.63 eV, against a bar of 0.50 and 1.60 for predicting no change"}}, "known_limit": "Against 12 measured cases on GaN and SiC, ten of this method's conduction edges were within about 0.8 eV, as often high as low. MgO's was about 3 eV too low, and that of an oxide of Al and Ti 1.5 eV too high. So a change in the barrier for electrons between insulators was no better than predicting none. Where our DFT code holds a lanthanide's 4f shell in the core, it uses pslibrary's PAW files with an added f projector. That projector was set by agreement with VASP, so a repeat in VASP isn't wholly independent.", "caveats": ["The learned potential treated Dy as Y. DFT has Dy with its 4f shell in the core, so the edges leave out any 4f levels.", "By our own rule, a cell is partly crystallised if its cations' strongest Bragg peak is over half a perfect crystal's. Glassy ones have 0.15 to 0.4 of it, and some lie between.", "The hybrid's gaps of these glasses can miss those of real films by about 2 eV either way. Silica's is 9.9 eV against a measured 8.9 (Afanas'ev and Stesmans, 2000), and MgO's barriers on GaN are 2.3 eV for holes and 0.1 for electrons, against a measured 1.2 and 2.8 (Supardan and colleagues, 2019)."], "quench_ps": 13.8, "partly_crystallised": false, "density_g_cm3": 6.612, "optical_permittivity_zz": 3.439, "gap_ev": {"r2scan": 4.135, "hse06": 5.13, "dielectric_dependent_pbe0": 6.241, "dielectric_dependent_pbe0_with_vibrations": 6.023}, "cations": {"Al": {"anions_around": 4.176, "median_bond_angstrom": 1.775}, "Dy": {"anions_around": 6.84, "median_bond_angstrom": 2.33}}, "largest_force_left_ev_angstrom": 0.027, "structure_from_learned_potential": {"lattice_angstrom": [[11.264, 0.0, 0.0], [0.0, 11.264, 0.0], [0.0, 0.0, 11.264]], "sites_fractional": [["O", 0.1465, 0.1633, 0.5712], ["Al", 0.2957, 0.7216, 0.225], ["Dy", 0.2603, 0.6362, 0.6731], ["Dy", 0.6861, 0.6553, 0.2053], ["Al", 0.9508, 0.6249, 0.7246], ["Al", 0.2016, 0.1038, 0.7109], ["O", 0.2014, 0.183, 0.0437], ["O", 0.7922, 0.3036, 0.0269], ["O", 0.3432, 0.7803, 0.835], ["O", 0.7272, 0.5174, 0.5349], ["O", 0.1426, 0.217, 0.8073], ["O", 0.9759, 0.0681, 0.9725], ["Dy", 0.5698, 0.1776, 0.2341], ["Dy", 0.6299, 0.5876, 0.7047], ["O", 0.1018, 0.9764, 0.7175], ["Dy", 0.9795, 0.0345, 0.5683], ["Al", 0.4816, 0.0581, 0.4549], ["Dy", 0.1228, 0.3616, 0.6307], ["Al", 0.9277, 0.905, 0.0187], ["Al", 0.275, 0.0762, 0.1332], ["O", 0.2989, 0.7185, 0.0673], ["O", 0.1772, 0.5281, 0.5442], ["O", 0.4646, 0.5659, 0.5631], ["O", 0.3075, 0.793, 0.5687], ["O", 0.6914, 0.692, 0.8995], ["Al", 0.0781, 0.1809, 0.9452], ["Dy", 0.3442, 0.392, 0.8567], ["O", 0.5608, 0.9994, 0.3329], ["O", 0.555, 0.0017, 0.576], ["Dy", 0.427, 0.4443, 0.2047], ["O", 0.3762, 0.1707, 0.2062], ["O", 0.1235, 0.8157, 0.9405], ["Dy", 0.2624, 0.1992, 0.3725], ["O", 0.9164, 0.8586, 0.8601], ["O", 0.0349, 0.9336, 0.4131], ["Dy", 0.1362, 0.6017, 0.9915], ["O", 0.8601, 0.1902, 0.5395], ["Dy", 0.8045, 0.3667, 0.6309], ["Dy", 0.6936, 0.1174, 0.6375], ["O", 0.8187, 0.6936, 0.6745], ["O", 0.2011, 0.5248, 0.8289], ["O", 0.5858, 0.8226, 0.1536], ["O", 0.4845, 0.5345, 0.8407], ["Dy", 0.4727, 0.0904, 0.9054], ["Dy", 0.7286, 0.8636, 0.802], ["O", 0.0741, 0.7213, 0.7068], ["O", 0.8086, 0.9484, 0.6178], ["O", 0.7325, 0.4539, 0.8041], ["O", 0.9889, 0.917, 0.1661], ["Dy", 0.4269, 0.8891, 0.6795], ["Dy", 0.9005, 0.3994, 0.8828], ["O", 0.3204, 0.347, 0.6705], ["O", 0.3278, 0.3855, 0.3829], ["O", 0.016, 0.3649, 0.4552], ["Dy", 0.9641, 0.7353, 0.2506], ["Al", 0.0586, 0.848, 0.7988], ["O", 0.3629, 0.8513, 0.2753], ["Al", 0.6271, 0.9302, 0.0494], ["Dy", 0.7888, 0.1346, 0.9414], ["O", 0.5836, 0.514, 0.3415], ["O", 0.8012, 0.7761, 0.3422], ["O", 0.9528, 0.1459, 0.3093], ["Dy", 0.7325, 0.7956, 0.5169], ["O", 0.6235, 0.2961, 0.6214], ["O", 0.7864, 0.5285, 0.055], ["O", 0.7738, 0.9456, 0.0084], ["O", 0.787, 0.3308, 0.3458], ["O", 0.576, 0.3451, 0.1564], ["O", 0.0388, 0.3309, 0.0108], ["O", 0.9512, 0.6013, 0.8873], ["Al", 0.1703, 0.3282, 0.1028], ["Dy", 0.8951, 0.409, 0.1717], ["Al", 0.5168, 0.8599, 0.2897], ["Dy", 0.4928, 0.6968, 0.9517], ["O", 0.5471, 0.8883, 0.9206], ["O", 0.5946, 0.0803, 0.0688], ["O", 0.0448, 0.5476, 0.1633], ["O", 0.8271, 0.5507, 0.2911], ["O", 0.6547, 0.0638, 0.8141], ["O", 0.1593, 0.7193, 0.3027], ["O", 0.1834, 0.0427, 0.2568], ["O", 0.856, 0.236, 0.7848], ["O", 0.3674, 0.6084, 0.3056], ["Al", 0.8265, 0.6523, 0.9676], ["Al", 0.4836, 0.6159, 0.4169], ["Al", 0.9133, 0.2563, 0.4064], ["Dy", 0.1583, 0.4934, 0.3578], ["O", 0.8747, 0.7488, 0.0774], ["O", 0.3438, 0.0552, 0.7557], ["O", 0.4855, 0.2089, 0.421], ["O", 0.3242, 0.9774, 0.0231], ["O", 0.2753, 0.4359, 0.0594], ["O", 0.5932, 0.779, 0.6764], ["Al", 0.2738, 0.8432, 0.9632], ["Al", 0.0285, 0.0179, 0.2753], ["O", 0.3316, 0.0308, 0.4681], ["O", 0.5365, 0.5729, 0.0933], ["Al", 0.7306, 0.4728, 0.3871], ["Dy", 0.4593, 0.3648, 0.5427], ["Dy", 0.2255, 0.8803, 0.4195], ["Dy", 0.6232, 0.4176, 0.9796], ["O", 0.562, 0.749, 0.3917], ["O", 0.4894, 0.2799, 0.9163], ["O", 0.9654, 0.4672, 0.6996], ["O", 0.1406, 0.3238, 0.2515]]}, "structure_after_r2scan": {"lattice_angstrom": [[11.01, -0.404, 0.339], [-0.404, 11.388, 0.11], [0.339, 0.11, 11.101]], "sites_fractional": [["O", 0.1673, 0.1796, 0.5819], ["Al", 0.2798, 0.7035, 0.244], ["Dy", 0.3194, 0.5941, 0.6902], ["Dy", 0.6861, 0.6699, 0.194], ["Al", 0.9565, 0.6484, 0.6988], ["Al", 0.218, 0.1069, 0.7124], ["O", 0.1842, 0.1986, 0.07], ["O", 0.7865, 0.3087, 0.0068], ["O", 0.3366, 0.7622, 0.8551], ["O", 0.7363, 0.509, 0.5297], ["O", 0.1839, 0.2155, 0.8242], ["O", 0.9752, 0.0729, 0.9682], ["Dy", 0.5687, 0.1758, 0.2273], ["Dy", 0.6432, 0.5822, 0.6992], ["O", 0.1015, 0.9911, 0.7168], ["Dy", 0.9852, 0.0493, 0.5582], ["Al", 0.4622, 0.0251, 0.4509], ["Dy", 0.124, 0.3644, 0.6615], ["Al", 0.9164, 0.9193, 0.0245], ["Al", 0.2817, 0.098, 0.1277], ["O", 0.2863, 0.7331, 0.0864], ["O", 0.1982, 0.5276, 0.5603], ["O", 0.4797, 0.5561, 0.5671], ["O", 0.338, 0.7599, 0.5888], ["O", 0.6909, 0.6976, 0.8944], ["Al", 0.0816, 0.1911, 0.9507], ["Dy", 0.3264, 0.3766, 0.8806], ["O", 0.5401, 0.9894, 0.3142], ["O", 0.559, 0.965, 0.5494], ["Dy", 0.4239, 0.4205, 0.2106], ["O", 0.3802, 0.1987, 0.202], ["O", 0.1273, 0.831, 0.935], ["Dy", 0.2576, 0.1657, 0.3944], ["O", 0.9123, 0.8554, 0.8668], ["O", 0.0365, 0.9135, 0.4241], ["Dy", 0.1406, 0.6252, 0.9708], ["O", 0.8557, 0.1887, 0.5225], ["Dy", 0.8245, 0.3663, 0.6188], ["Dy", 0.6798, 0.1136, 0.5984], ["O", 0.8194, 0.7062, 0.6569], ["O", 0.1783, 0.4984, 0.8313], ["O", 0.5639, 0.8198, 0.1378], ["O", 0.468, 0.5384, 0.8393], ["Dy", 0.4839, 0.1044, 0.8885], ["Dy", 0.7302, 0.8733, 0.7937], ["O", 0.0776, 0.7578, 0.6734], ["O", 0.8063, 0.9569, 0.6112], ["O", 0.7359, 0.446, 0.7954], ["O", 0.9882, 0.9241, 0.1691], ["Dy", 0.4333, 0.8762, 0.698], ["Dy", 0.9144, 0.4333, 0.8758], ["O", 0.3326, 0.3728, 0.6836], ["O", 0.3079, 0.3577, 0.3858], ["O", 0.0175, 0.3654, 0.4905], ["Dy", 0.9618, 0.7296, 0.2454], ["Al", 0.0604, 0.8576, 0.7951], ["O", 0.3446, 0.8238, 0.3135], ["Al", 0.6117, 0.9392, 0.0396], ["Dy", 0.806, 0.151, 0.9138], ["O", 0.5642, 0.4809, 0.3611], ["O", 0.7989, 0.7809, 0.3345], ["O", 0.0196, 0.1346, 0.3611], ["Dy", 0.7232, 0.8088, 0.5103], ["O", 0.6248, 0.2898, 0.6141], ["O", 0.793, 0.539, 0.0287], ["O", 0.7653, 0.9612, 0.9996], ["O", 0.8047, 0.3338, 0.3426], ["O", 0.6005, 0.3514, 0.1671], ["O", 0.0318, 0.3319, 0.0048], ["O", 0.9619, 0.6336, 0.8653], ["Al", 0.1377, 0.3402, 0.1196], ["Dy", 0.8782, 0.4198, 0.1574], ["Al", 0.5003, 0.8443, 0.2851], ["Dy", 0.4929, 0.6932, 0.9569], ["O", 0.541, 0.8958, 0.9055], ["O", 0.5836, 0.0856, 0.059], ["O", 0.0256, 0.5719, 0.1225], ["O", 0.8116, 0.5577, 0.2775], ["O", 0.6682, 0.0813, 0.791], ["O", 0.1382, 0.6831, 0.3304], ["O", 0.2049, 0.032, 0.2538], ["O", 0.9243, 0.2659, 0.7737], ["O", 0.3559, 0.5864, 0.3112], ["Al", 0.8346, 0.6779, 0.9531], ["Al", 0.4775, 0.6005, 0.4155], ["Al", 0.9449, 0.2685, 0.3894], ["Dy", 0.1595, 0.4833, 0.3854], ["O", 0.8518, 0.7625, 0.0823], ["O", 0.3616, 0.0566, 0.7423], ["O", 0.4743, 0.1797, 0.4327], ["O", 0.3265, 0.9989, 0.015], ["O", 0.2658, 0.4369, 0.0854], ["O", 0.5921, 0.7702, 0.6838], ["Al", 0.2777, 0.8539, 0.9758], ["Al", 0.0498, 0.0007, 0.288], ["O", 0.3077, 0.9951, 0.4879], ["O", 0.5334, 0.5663, 0.0965], ["Al", 0.7245, 0.4643, 0.3828], ["Dy", 0.4661, 0.3538, 0.5378], ["Dy", 0.2003, 0.8215, 0.4803], ["Dy", 0.6267, 0.4226, 0.9775], ["O", 0.5624, 0.7315, 0.3701], ["O", 0.4795, 0.2852, 0.9308], ["O", 0.9665, 0.4966, 0.6834], ["O", 0.0469, 0.3494, 0.2541]]}, "run_times": ["r²SCAN and HSE06 on the channel's crystal in our DFT code (8 atoms): 8 s on 16 vCPUs (Intel Xeon).", "melt, quench and vibrations of the glass with PET-MAD, 6 runs (105 atoms): 849 to 992 s each on 4 vCPUs (Intel Xeon).", "r²SCAN relaxation of the glass in our DFT code, 6 runs (105 atoms): 105 to 225 s each on 16 vCPUs (AMD EPYC).", "levels of the glass in our DFT code, once with HSE06 and twice with dielectric-dependent PBE0, 6 runs (105 atoms): 198 to 584 s each on 16 vCPUs (AMD EPYC, Intel Xeon).", "melt and quench of the insulator on the channel with PET-MAD, 10 runs (280 atoms): 1,098 to 1,620 s each on 16 vCPUs (AMD EPYC).", "r²SCAN relaxation of the stack in our DFT code, 10 runs (376 atoms): 215 to 518 s each on 16 vCPUs (Intel Xeon)."]}